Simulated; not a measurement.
{"formula": "Ba3BiFe2O8", "space_group": "P-3m1", "property": "relaxed structure and formation energy", "method": {"name": "r²SCAN+U (U = 2.5 eV on Fe)", "program": "dft", "known_error": "On oxides and halides with a U in our tests, it missed measured formation enthalpies by 0.03 eV per atom and volumes by 1% on average. Its competing phases and elements may have used any of our builds. Put on one zero, their energies agreed within 0.13 meV per atom in nine of ten, but about one magnetic run in fifty ended in another state."}, "notes": ["A learned potential took the relaxation's first steps, and DFT finished it. No distortion of lower symmetry was looked for, except any that an order of spins or orbitals brings, so the crystal may be unstable against one.", "The values with spin–orbit coupling rest on a further run, with no atom moved and the spins started along c. All the others leave it out. In our tests on four compounds of Pb, formation energies lay 0.12 eV per atom below measured enthalpies on average without the coupling, and 0.03 below with it.", "The hull is built from a list of measured and predicted phases of these elements, in the same method. Most of those were relaxed by a learned potential and then loosely by DFT, which in a few left the potential's cell as it was.", "The energies of the metals with a U, and of O₂, F₂ and Cl₂, each have a shift that is fitted to measured formation enthalpies.", "A label such as Ba1 counts that element's sites, in the structure's order.", "The formation energy is relative to bcc Ba, rhombohedral Bi, Fe's fitted energy and O₂'s fitted energy.", "Our list of phases has no other structure of this formula, so none was compared.", "Its gap is called direct or indirect in the zone of the magnetic cell, which is twice as large as the crystal's primitive cell and folds its bands.", "In our tests on oxides, the gap in r²SCAN with a U missed measured ones by 0.5 eV on average, and was about as often too wide as too narrow.", "r²SCAN+U can choose the wrong magnetic order, or give one to a crystal that really has none."], "structure": {"cell": {"a": 5.978, "c": 7.561}, "sites": [["Ba", "1a", 0, 0, 0], ["Ba", "2d", "1/3", "2/3", 0.3421], ["Bi", "1b", 0, 0, 0.5], ["Fe", "2d", "1/3", "2/3", 0.7898], ["O", "2d", "1/3", "2/3", 0.0252], ["O", "6i", 0.1686, 0.8314, 0.6829]], "relaxed_in": "r²SCAN+U (U = 2.5 eV on Fe)", "before_relaxation": {"source": "a calculated one from the Alexandria database", "space_group": "P-3m1", "cell": {"a": 6.067, "c": 7.656}, "sites": [["Ba", "1a", 0, 0, 0], ["Ba", "2d", "1/3", "2/3", 0.3412], ["Bi", "1b", 0, 0, 0.5], ["Fe", "2d", "1/3", "2/3", 0.7881], ["O", "2d", "1/3", "2/3", 0.0228], ["O", "6i", 0.1688, 0.8312, 0.6832]]}}, "values": {"formation_energy_eV_per_atom": -2.193, "energy_above_hull_meV_per_atom": 74, "band_gap_eV": 1.06, "gap_is_direct": true, "least_direct_gap_eV": 1.06, "density_g_per_cm3": 6.11, "volume_Å3_per_atom": 16.71, "magnetic_order": "antiferromagnetic", "kind_of_order_is_decided_in_this_method": true, "net_moment_μB_per_formula_unit": 0.0, "formation_energy_with_spin_orbit_eV_per_atom": -2.158, "band_gap_with_spin_orbit_eV": 1.07, "dimensions_of_bonding": 3, "is_polar": false, "nearest_neighbours_Å": {"Fe–O": 1.78, "Bi–O": 2.23, "Ba–O": 2.4}, "neighbours": {"Ba1": "12 O (6 at 2.97 and 6 at 3.46 Å) [distorted BaO₁₂ icosahedron]", "Ba2": "10 O (1 at 2.40, 6 at 2.99 and 3 at 3.09 Å)", "Bi": "6 O at 2.23 Å [BiO₆ octahedron, angles 86 to 94°]", "Fe": "4 O (1 at 1.78 and 3 at 1.89 Å) [FeO₄ tetrahedron, angles 103 to 115°]", "O1": "1 Fe at 1.78 Å and 4 Ba (1 at 2.40 and 3 at 3.46 Å)", "O2": "1 Fe at 1.89 Å, 1 Bi at 2.23 Å (Fe–O–Bi 167°) and 4 Ba (1 at 2.97, 2 at 2.99 and 1 at 3.09 Å)"}, "shortest_distances_of_other_pairs_Å": {"Ba–Fe": 3.38, "Ba–Bi": 3.65}, "lowest_mixture_of_other_formulas": [{"formula": "Ba2Fe2O5", "space_group": "P2_1/c", "share_of_atoms": 0.482, "formation_energy_eV_per_atom": -2.365, "structure_is_from": "the Materials Project"}, {"formula": "Ba2BiFeO6", "space_group": "Fm-3m", "share_of_atoms": 0.357, "formation_energy_eV_per_atom": -2.178, "structure_is_from": "Alexandria"}, {"formula": "Ba2Bi2O5", "space_group": "P2_1/c", "share_of_atoms": 0.161, "formation_energy_eV_per_atom": -2.173, "structure_is_from": "the Materials Project"}], "energy_above_that_mixture_meV_per_atom": 74}, "notes_on_the_results": {"notes": ["Through its 12 O, Ba1 shares faces with 6 Ba and 2 Bi, edges with 6 Ba and 6 Fe, and corners with 6 Ba. Through its 10 O, Ba2 shares faces with 6 Ba, 3 Bi and 1 Fe, edges with 3 Fe, and corners with 9 Ba and 1 Fe. Through its 6 O, Bi shares faces with 8 Ba, and corners with 6 Fe. Through its 4 O, Fe shares a face with 1 Ba, edges with 6 Ba, and corners with 1 Ba and 3 Bi.", "Occupations of the d shells' natural orbitals, out of 1 for each spin, with U = 2.5 eV on Fe: Fe, majority 1.00 × 2, 0.98 × 3 and minority 0.25, 0.24 × 2, 0.13 × 2."]}, "run_times": {"relaxation_and_ground_state": ["The learned potential PET-OMat, first guess at the structure, which DFT may not use (14 atoms): 10 s on 4 vCPUs (AMD EPYC).", "r²SCAN+U single point, 7 runs (14 atoms): from 8 s (100 k-points, light settings) to 25 s (100 k-points, spin-polarised, light settings) on 4 vCPUs (AMD EPYC), summing to 1.9 min.", "r²SCAN+U single point, 10 runs (spin-polarised): from 8 s (28 atoms, 50 k-points, light settings) to 35 s (56 atoms, 48 k-points, light settings) on 16 vCPUs (AMD EPYC), summing to 2.6 min.", "r²SCAN+U relaxation (14 atoms, 100 k-points, spin-polarised, 5 steps): 13 s on 16 vCPUs (AMD EPYC).", "r²SCAN+U single point with band energies, 3 runs (28 atoms, spin-polarised): from 12 s (36 k-points, bands at 6 k-points) to 36 s (144 k-points, bands at 44 k-points) on 16 vCPUs (AMD EPYC), summing to 81 s.", "r²SCAN+U+SOC single point with band energies (28 atoms, 36 k-points, bands at 6 k-points): 34 s on 16 vCPUs (AMD EPYC).", "Together these used 85 vCPU-minutes."]}}